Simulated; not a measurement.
{"title": "On HfF₄(100), AlCl(CH₃)₂ hands one Cl to one Hf atom that has 2 already, and leaves with one of the surface's halogen atoms", "sort": "barrier of a ligand exchange", "process": "A model of a step in thermal atomic layer etching. Materials and reagents are varied systematically, so this pair needn't be a known or workable etch.", "equation": "F* + AlCl(CH₃)₂ → Cl* + AlF(CH₃)₂", "notation": "A star marks what is bound to the surface. Each gas is the one written molecule, though some would condense or form dimers, as those of Al and Ga do strongly.", "surface": "HfF₄(100). The reacting atom is one of the top Hf atoms, chosen for its low coordination. Before any exchange it has 6 F as neighbours, of which 1 F is terminal. Only paths that hand the ligand to that atom were searched. It already carries 2 Cl in place of as many of the surface's F, in the lowest form that a search with the potential and DFT's relaxations found. A deeper search found a form 0.13 eV lower in r²SCAN+rVV10, from which no path was sought. That state may be metastable, since the learned potential met a form 0.29 eV below its own lowest, in which a ligand was no longer bonded to the reacting atom, and which DFT didn't calculate.", "series": [{"series": "On fluorides and fluorinated surfaces, AlCl(CH₃)₂ hands one Cl to a metal atom that has 2 already, and leaves with one of the surface's halogen atoms", "what_changes": "the surface", "here": "HfF₄(100)"}, {"series": "On HfF₄(100), a reagent hands one Cl to one Hf atom that has 2 already, and leaves with one of the surface's halogen atoms", "what_changes": "the reagent", "here": "AlCl(CH₃)₂"}, {"series": "On HfF₄(100), AlCl(CH₃)₂ hands one Cl after another to one Hf atom", "what_changes": "the number that the atom has already", "here": 2}], "method": {"slab": "The slab was cut from the crystal, at r²SCAN+rVV10's lattice, as a stoichiometric and nonpolar one whose ending the learned potential PET-MAD chose. Both its sides were relaxed in r²SCAN+rVV10 before its lowest atoms were held. For this record DFT relaxed all but the 54 held atoms of the slab's 160 (Hf₃₂Cl₂F₁₂₆), in a periodic cell of 12.51 by 12.51 Å at 104° (1.52 nm²) that is 30 Å high.", "dft": "Plane-wave PAW DFT, with a cutoff of 570 eV (around which the plane waves fade out), the Γ point alone, Gaussian smearing of 0.02 eV and a dipole correction. Each gas is one molecule in a box, at the same cutoff. Structures were converged on r²SCAN+rVV10's own forces, to 0.03 eV/Å unless a doubt says otherwise, by our optimiser, in which a learned potential only chooses the next point. Each energy is then a single point with a search for lower electronic states, magnetic ones included. The values in HSE06-D3(BJ), rev-vdW-DF2, RPBE and ωB97M-V are such single points on r²SCAN+rVV10's structures, and not those methods' own minima or saddles. RPBE has no dispersion term, so can put a state that dispersion binds, as it does a large adsorbed molecule, far too high.", "search": "Paths were searched with the potential PET-MAD (PET-MAD-S 1.6, learned from r²SCAN without spin), with D3(BJ) added. From 16 choices of reacting atoms it relaxed 404 poses with the bonds half made, tried to climb from 69 of them to saddles, and drove the bonds from 78 other starts, and found 90 paths, repeats included. The choices were of these sorts: Al goes to a terminal F that isn't bonded to that Hf atom; Al goes to a bridging F of the same Hf atom; Al goes to a bridging F that isn't bonded to that Hf atom. 3 of the lowest paths were then tried in the DFT run that was kept. A path, or another reaction altogether, may exist. Where a path's products lie above its saddle, it was ranked mostly by their energy in the potential. DFT relaxed the adsorbed complex from a given start, which one of this case's own DFT runs had met and passed over.", "zero_point_terms": "They are harmonic, from the vibrations of 18 atoms at and around the reacting bonds, with all the others held.", "warnings": "The optimiser's points go through the program's interface for dynamics, which can warn of a trajectory's energy whenever the search jumps to an unrelated structure. A real change of electronic state at a given structure shows against its single point, and is then listed as a doubt."}, "known_errors": ["This sort missed our check against the temperatures at which chlorosilanes begin to exchange Cl for F on fluoride powders, which tests only an order. Over 14 cases, the path's highest point over the free reagent in r²SCAN+rVV10 put 16 of 22 like pairs (73%) in the measured order, where the mark was 75% and chance gives 50%. No other reagent or sort of surface was tested. Si(CH₃)₄, which doesn't react, lay above SiCl₄ on 5 of the 5 fluorides that have both values, where the mark was 5 of 6. No single step's measured barrier was found.", "A search with twice the effort and another seed led DFT to a highest saddle or a product over 0.1 eV lower in 8 of 28 repeated cases (by up to 1.19 eV), and to another sort of outcome in 3. On bare oxides alone, it found a lower one in 4 of 7. A finer k-mesh changed 14 cases' energies by 0.003 eV on average (0.4% of their mean size), and by at most 0.01.", "Molecules and crystals passed our check of the changes between like cases, against measured or tabulated enthalpies, which include the vibrations that these energies lack. r²SCAN+rVV10's mean errors, with their shares of the enthalpies' mean size, were 0.17 eV (5%) for 19 sublimations of halides, 0.10 eV (9%) for 13 gaseous dimers and adducts, 0.31 eV (33%) for 9 gas reactions that each exchange two to four F for Cl (half of it from InF₃ alone) and 0.33 eV (35%) for 4 reactions that form gaseous acetylacetonates. In the first two groups its values mostly lie above the enthalpies. On r²SCAN+rVV10's structures the four shares were 4, 8, 50 and 52% in HSE06-D3(BJ); 11, 10, 39 and 46% in rev-vdW-DF2; 43, 42, 41 and 53% in RPBE; 4, 5, 35 and 24% in ωB97M-V.", "Energies are electronic ones, extrapolated to no smearing, with no zero-point, thermal or entropy terms and no spin–orbit coupling. They hold for this slab and coverage, and the slab's size wasn't varied for this case.", "No deeper bound state was searched for in this case."], "doubts": ["Some of these results are doubtful; see the notes after them."], "reacting_bonds": {"where_the_product's_search_began": "Al goes to a bridging F of the same Hf atom", "bonds_to_form": ["Cl162–Hf30", "Al161–F117"], "bonds_to_break": ["Al161–Cl162"], "bonds_free_to_break_or_stay": ["F117–Hf30"]}, "outcome": "No path for this step was found, so the barrier is unknown. The search ended thus: “The search hadn't ended after 540 DFT calculations.” The product is the lowest that a separate search with the potential found, relaxed by DFT.", "values": [{"quantity": "barrier", "definition": "No path was found.", "eV": null}, {"quantity": "adsorption energy", "definition": "The energy of the adsorbed complex less that of the reactants apart. It's negative where the gas binds. That state is a chemically bound adduct, with Al161–F143 formed. The whole face wasn't searched.", "eV": {"r²SCAN+rVV10": -2.01, "HSE06-D3(BJ)": -1.89, "rev-vdW-DF2": -1.58, "RPBE": -0.36, "ωB97M-V": -2.09}, "agreement": "The slab's 4 methods with dispersion agree on the sign, and span 0.51 eV, or 25% of r²SCAN+rVV10's value. RPBE, without dispersion, has the same sign as r²SCAN+rVV10.", "zero_point_term_to_add_eV": {"r²SCAN+rVV10": 0.05}}, {"quantity": "reaction energy", "definition": "The energy of the products apart less that of the reactants apart. It's negative where the step releases energy.", "eV": {"r²SCAN+rVV10": 0.59, "HSE06-D3(BJ)": 0.57, "rev-vdW-DF2": 0.57, "RPBE": 0.85, "ωB97M-V": 0.59}, "agreement": "The slab's 4 methods with dispersion agree on the sign, and span 0.02 eV, or 3% of r²SCAN+rVV10's value. RPBE, without dispersion, has the same sign as r²SCAN+rVV10.", "zero_point_term_to_add_eV": {"r²SCAN+rVV10": 0.0}}, {"quantity": "reaction energy once the surface has settled", "definition": "The same equation's energy, with the surface after in the lowest form that a separate search found for the ligand on that atom. It was relaxed by DFT, at a cutoff of 570 eV throughout, and no path to it was calculated. This record's doubts don't cover that form. It counts from the lower form of the starting surface, and not from the path's own.", "eV": {"r²SCAN+rVV10": 0.38, "rev-vdW-DF2": 0.35, "RPBE": 0.59, "HSE06-D3(BJ)": 0.35, "ωB97M-V": 0.37}, "agreement": "The slab's 4 methods with dispersion agree on the sign, and span 0.03 eV, or 8% of r²SCAN+rVV10's value. RPBE, without dispersion, has the same sign as r²SCAN+rVV10."}], "notes": ["DFT also converged a saddle of a proposed path, at -0.85 eV from the reactants apart, which isn't on the path that is given."], "states": {"about": "All of these are r²SCAN+rVV10's, unless a key names another method. An atom's number is its place in the cell, and a bonded neighbour is any atom within about 1.3 times the sum of the covalent radii, which at a saddle can be a mere contact. Energies count from the surface before the step, with any arriving gas far away. A slab's gap and edges are those of the whole thin slab at its k-points, surface states and underside included, so they aren't the material's own. Where a molecule has no bound empty level, its LUMO is a state of its box. The dipole is the whole cell's, and is positive where its positive end is on top.", "in_order": [{"state": "the surface before the step", "is": "a minimum", "lengths_Å": {"F117–Hf30": 2.01}, "bonded_neighbours_Å": {"Hf30": "F117 2.01, F133 2.02, F138 2.03, F109 2.13, Cl160 2.31, Cl159 2.41", "F117": "Hf30 2.01, Hf24 2.14"}, "bader_charges_e": {"Hf30": 2.75, "F117": -0.75}, "gap_eV": {"r²SCAN+rVV10": 4.67, "HSE06-D3(BJ)": 5.76}, "band_edges_from_the_vacuum_eV": {"r²SCAN+rVV10": {"highest_filled": -9.37, "lowest_empty": -4.7}, "HSE06-D3(BJ)": {"highest_filled": -10.05, "lowest_empty": -4.29}}, "dipole_e_Å": 0.06}, {"state": "the arriving gas", "is": "a molecule of AlC₂H₆Cl", "lengths_Å": {"Al161–Cl162": 2.11}, "bonded_neighbours_Å": {"Al161": "C167 1.94, C163 1.94, Cl162 2.11", "Cl162": "Al161 2.11"}, "bader_charges_e": {"Al161": 2.36, "Cl162": -0.85}, "homo_lumo_gap_eV": {"r²SCAN+rVV10": 5.82, "HSE06-D3(BJ)": 6.49}}, {"state": "the adsorbed complex", "is": "a minimum off the path, the lowest that was found with the gas whole, which may lie at another site", "energy_eV": -2.01, "lengths_Å": {"Al161–Cl162": 2.34, "Al161–F143": 1.84, "Cl162–Hf25": 2.59}, "bonded_neighbours_Å": {"Hf25": "F142 1.88, F132 2.06, F119 2.07, F124 2.08, F116 2.11, F110 2.13, Cl162 2.59", "F143": "Al161 1.84, Hf24 2.04", "Al161": "F143 1.84, C167 1.93, C163 1.93, Cl162 2.34", "Cl162": "Al161 2.34, Hf25 2.59"}, "bader_charges_e": {"Hf25": 2.88, "F143": -0.83, "Al161": 2.42, "Cl162": -0.76, "sum over the atoms from the gas": 0.18}, "gap_eV": {"r²SCAN+rVV10": 2.82, "HSE06-D3(BJ)": 3.89}, "dipole_e_Å": 0.31, "other_bonds_since_the_reactants": "Hf25–Cl162, Hf30–F141 and F143–Al161 formed"}, {"state": "the surface after the step", "is": "a minimum", "lengths_Å": {"Cl162–Hf30": 2.44}, "bonded_neighbours_Å": {"Hf30": "F133 2.02, F138 2.02, F109 2.13, Cl160 2.31, Cl159 2.41, Cl162 2.44", "Cl162": "Hf30 2.44, Hf24 2.64"}, "bader_charges_e": {"Hf30": 2.68, "Cl162": -0.64}, "gap_eV": {"r²SCAN+rVV10": 4.45, "HSE06-D3(BJ)": 5.54}, "band_edges_from_the_vacuum_eV": {"r²SCAN+rVV10": {"highest_filled": -9.13, "lowest_empty": -4.68}, "HSE06-D3(BJ)": {"highest_filled": -9.8, "lowest_empty": -4.26}}, "dipole_e_Å": 0.08, "other_bonds_since_the_reactants": "Hf24–Cl162 formed"}, {"state": "the leaving gas", "is": "a molecule of AlC₂H₆F", "lengths_Å": {"Al161–F117": 1.66}, "bonded_neighbours_Å": {"F117": "Al161 1.66", "Al161": "F117 1.66, C167 1.94, C163 1.94"}, "bader_charges_e": {"F117": -0.89, "Al161": 2.41}, "homo_lumo_gap_eV": {"r²SCAN+rVV10": 6.15, "HSE06-D3(BJ)": 6.7}}]}, "structures": {"about": "Positions in Å of the reacting groups and the atoms that hold them, with the vacuum along +z. The minima and saddles are r²SCAN+rVV10's. The slab is periodic in its plane, so two bonded atoms may be printed a cell apart.", "the surface before the step": "Hf24 2.90 2.64 17.88; Hf30 4.06 6.47 17.87; F109 5.37 6.04 16.24; F117 3.99 4.47 18.13; F133 3.80 8.34 17.15; F138 2.81 6.09 16.32; Cl159 6.10 6.90 19.09; Cl160 2.47 6.80 19.50", "the surface after the step": "Hf24 2.95 2.54 17.91; Hf30 4.05 6.57 17.90; F109 5.38 6.06 16.31; F133 3.78 8.38 17.05; F138 2.85 6.00 16.37; Cl159 5.92 7.45 19.15; Cl160 2.28 6.91 19.34; Cl162 4.55 4.39 18.89"}, "notes_on_the_results": {"doubts": ["The given product leaves the surface 0.34 eV above its lowest form, so its reaction energy, and any rise to its products, overstate what the exchange has to cost from this start.", "In the adsorbed complex one of the surface's F atoms has also moved 1.7 Å, and bonded to the reacting atom, from which the gas itself lies 6 Å away."]}, "run_times": ["search for low forms with the learned potential PET-MAD and D3(BJ), 6 runs (155 to 160 atoms): 1,530 to 8,925 s each on 16 vCPUs (AMD EPYC, Intel Xeon).", "r²SCAN+rVV10 relaxation, with the learned potential PET-MAD choosing the steps, 21 runs (160 to 170 atoms): 63 to 592 s each on 16 vCPUs (AMD EPYC, AMD EPYC 9755, Intel Xeon, Intel Xeon 6975P-C, Intel Xeon Platinum 8488C).", "r²SCAN+rVV10 single point, with a search for lower electronic states, 21 runs (160 to 170 atoms): 147 to 463 s each on 16 vCPUs (AMD EPYC, AMD EPYC 9755, Intel Xeon, Intel Xeon 6975P-C).", "search for a molecule's low forms with the learned potential OrbMol-v2, 2 runs (10 atoms): 18 to 21 s each on 8 vCPUs (AMD EPYC).", "search for the step's paths with the learned potential PET-MAD and D3(BJ), 2 runs (170 atoms): 16,698 to 19,176 s each on 16 vCPUs (Intel Xeon).", "r²SCAN+rVV10 relaxation of a molecule in the DFT code, with the learned potential PET-MAD choosing the steps, 3 runs (10 atoms): 19 to 39 s each on 8 vCPUs (AMD EPYC, AMD EPYC 9755).", "r²SCAN+rVV10 single point of a molecule in the DFT code, with a search for lower electronic states, 5 runs (10 atoms): 26 to 59 s each on 8 vCPUs (AMD EPYC, AMD EPYC 9755).", "r²SCAN+rVV10 search for saddles and their ends in the DFT code, with the learned potential PET-MAD choosing the steps, 2 runs (170 atoms): 27,591 to 28,685 s each on 16 vCPUs (Intel Xeon, Intel Xeon 6975P-C).", "search for the lowest product with the learned potential PET-MAD and D3(BJ) (170 atoms): 776 s on 16 vCPUs (AMD EPYC).", "rev-vdW-DF2 single point of a molecule in the DFT code, with a search for lower electronic states, 4 runs (10 atoms): 18 to 37 s each on 8 vCPUs (AMD EPYC, AMD EPYC 9755).", "RPBE single point of a molecule in the DFT code, with a search for lower electronic states, 4 runs (10 atoms): 11 to 16 s each on 8 vCPUs (AMD EPYC, AMD EPYC 9755).", "HSE06-D3(BJ) single point of a molecule in the DFT code, with a search for lower electronic states, 4 runs (10 atoms): 29 to 67 s each on 8 vCPUs (AMD EPYC, AMD EPYC 9755).", "ωB97M-V single point of a molecule in the DFT code, with a search for lower electronic states, 2 runs (10 atoms): 50 to 114 s each on 8 vCPUs (AMD EPYC, AMD EPYC 9755).", "rev-vdW-DF2 single point, with a search for lower electronic states, 8 runs (160 to 170 atoms): 76 to 398 s each on 16 vCPUs (AMD EPYC, AMD EPYC 9755, Intel Xeon, Intel Xeon 6975P-C).", "RPBE single point, with a search for lower electronic states, 8 runs (160 to 170 atoms): 57 to 170 s each on 16 vCPUs (AMD EPYC, AMD EPYC 9755).", "HSE06-D3(BJ) single point, with a search for lower electronic states, 3 runs (160 atoms): 971 to 2,146 s each on 16 vCPUs (Intel Xeon).", "ωB97M-V single point, with a search for lower electronic states (160 atoms): 4,410 s on 16 vCPUs (Intel Xeon).", "HSE06-D3(BJ) single point, with a search for lower electronic states, 4 runs (160 to 170 atoms): 25 to 33 s each on one H100.", "ωB97M-V single point, with a search for lower electronic states, 4 runs (160 to 170 atoms): 72 to 82 s each on one H100.", "r²SCAN+rVV10 force constants by finite differences in the DFT code, 5 runs (160 to 170 atoms): 1,352 to 4,136 s each on 16 vCPUs (AMD EPYC 9755, Intel Xeon 6975P-C).", "r²SCAN+rVV10 force constants by finite differences in the DFT code, 2 runs (10 atoms): 241 to 465 s each on 8 vCPUs (AMD EPYC, AMD EPYC 9755).", "search for low forms with the learned potential PET-MAD and D3(BJ), 2 runs (155 to 160 atoms): 3,051 to 3,122 s each on 32 vCPUs (AMD EPYC).", "HSE06-D3(BJ) single point, with a search for lower electronic states (160 atoms): 29 s on one H200.", "ωB97M-V single point, with a search for lower electronic states (160 atoms): 72 s on one H200.", "a run of the DFT code that needed more memory, 2 runs (160 atoms): 1,933 to 2,093 s each on 16 vCPUs (Intel Xeon).", "ωB97M-V single point, with a search for lower electronic states, 2 runs (160 atoms): 1,854 to 5,361 s each on 32 vCPUs (AMD EPYC, Intel Xeon).", "r²SCAN+rVV10 relaxation of a molecule in the DFT code, with the learned potential OrbMol-v2 choosing the steps, 2 runs (10 atoms): 19 to 28 s each on 16 vCPUs (AMD EPYC).", "a run of the DFT code that needed more memory, 2 runs (10 atoms): 33 to 49 s each on 8 vCPUs (AMD EPYC).", "ωB97M-V single point of a molecule in the DFT code, with a search for lower electronic states, 2 runs (10 atoms): 17 to 19 s each on one H200."]}